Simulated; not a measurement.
{"formula": "La2RhIrP2O2", "space_group": "P-4m2", "property": "orbital make-up of the electronic states", "method": {"name": "r²SCAN, with Löwdin's projections of the states", "program": "our DFT code", "known_error": "In our tests on 61 crystals, our DFT code and VASP agreed within 0.05 eV on a centre and 1 point on a share nine times in ten, but another choice of orbitals often changes a share by 10 to 60% of itself, and typically moves a centre by 0.1 eV, or by 0.3 for an early metal's d and 0.7 for a metal's p."}, "notes": ["Our DFT code projects the states on free atoms' orbitals, made orthogonal by Löwdin's method, and our own script averages over energy, so counts and shares are approximate.", "A shell's centre is the mean energy of the middle 80% of its filled states, over all its element's atoms, and its marks are the means around their 10% and 90% points. Its count includes its share of the bonds, so a formally empty shell has one too.", "What a shell has below the lowest energy that is counted, as in the 2s bands of N, O and F, is left out, so its count can be short.", "Energies are from the Fermi level, and states are counted down to −12 eV. A shell may have gaps between its marks, so its centre is a mean and needn't be a level. Weight in a distant band can pull a mark far out, and the centre too.", "Densities of states are of both spins, and are converged to about 5%, except beside narrow peaks and in dips. Those at the Fermi level are averaged over about 0.1 eV, so beside a steep edge they take in its tail.", "The rest of the states lies in shells that aren't named, such as most elements' outer s, or in no orbital, as between the atoms. Most metals' empty p shells aren't projected on, so their neighbours' counts and shares take in part of that weight.", "The d shell of La is wide enough to take in part of the neighbours' states, so its weight in the filled states and at the Fermi level can be too high.", "The f shell of La is empty in the free atom, so its count is mixed in from other states, and its weight in the filled states and at the Fermi level depends much on the projection.", "These states are calculated without spin–orbit coupling, which would split Ir 5d."], "structure": {"cell": {"a": 4.019, "c": 8.619}, "sites": [["La", "2g", 0, 0.5, 0.3554], ["Rh", "1a", 0, 0, 0], ["Ir", "1b", 0.5, 0.5, 0], ["P", "2g", 0, 0.5, 0.8565], ["O", "1c", 0.5, 0.5, 0.5], ["O", "1d", 0, 0, 0.5]], "relaxed_in": "r²SCAN", "starting_structure": "a calculated one from the Open Quantum Materials Database"}, "values": {"filled_shells": {"La 5d": {"electrons_per_atom": 1.4, "centre_eV": -4.53, "lower_mark_eV": -5.8, "upper_mark_eV": -1.9}, "La 4f": {"electrons_per_atom": 0.2, "centre_eV": -3.62, "lower_mark_eV": -5.0, "upper_mark_eV": -0.9}, "Rh 4d": {"electrons_per_atom": 8.1, "centre_eV": -3.94, "lower_mark_eV": -6.3, "upper_mark_eV": -1.9}, "Ir 5d": {"electrons_per_atom": 7.7, "centre_eV": -4.23, "lower_mark_eV": -6.6, "upper_mark_eV": -2.0}, "P 3p": {"electrons_per_atom": 3.5, "centre_eV": -5.0, "lower_mark_eV": -7.0, "upper_mark_eV": -1.6}, "O 2p": {"electrons_per_atom": 4.6, "centre_eV": -4.35, "lower_mark_eV": -5.2, "upper_mark_eV": -3.4}}, "states_at_the_fermi_level_per_eV_per_atom": 0.46, "mean_states_per_eV_per_atom_in_ranges_from_the_fermi_level": {"−1.5 to 0 eV": 0.16, "−0.3 to 0 eV": 0.28, "0 to 0.3 eV": 0.58, "0 to 1.5 eV": 0.47}, "shares_at_the_fermi_level_percent": {"Rh 4d": 30, "Ir 5d": 26, "P 3p": 23, "La 5d": 8, "La 4f": 3, "O 2p": 2, "the rest": 8}, "states_at_the_fermi_level_per_eV_per_atom_of_its_element": {"La 5d": 0.15, "La 4f": 0.058, "Rh 4d": 1.1, "Ir 5d": 0.97, "P 3p": 0.43, "O 2p": 0.031}}, "ground_state": {"method": "r²SCAN", "program": "our DFT code", "energy_above_hull_meV_per_atom": 0, "magnetic_order": "none"}, "notes_on_the_results": {"notes": ["Within 1.5 eV of the Fermi level the density of states, per eV and atom and averaged over about 0.1 eV, is highest (0.63) at +0.85 eV. It stays above half of that from −0.13 to +1.13 eV. Within 1.5 eV of the Fermi level it is lowest (0.099) at −1.10 eV."]}, "run_times": {"this_property": ["Our DFT code, r²SCAN single point with density of states (8 atoms, 324 k-points, 2,048-point k-mesh for the density of states): 66 s on 4 vCPUs (AMD EPYC)."]}}